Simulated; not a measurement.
{"formula": "Sb2S", "space_group": "P-3m1", "property": "band gap", "method": {"name": "HSE06, without phonons or spin–orbit coupling, but for the values that name the coupling", "program": "dft", "known_error": "In our tests HSE06 closed several narrow gaps, of up to 0.3 eV, and an optical one of 0.75 eV. A zero can also be false where the real crystal has a lower symmetry."}, "notes": ["The calculation keeps the crystal's symmetry, so it could miss a gap that needs orbitals or charges to order, or atoms to pair.", "The change that spin–orbit coupling makes to the gap is from HSE06 made self-consistent with it.", "A gap that the coupling opens usually lies between inverted bands."], "caution": "The crystal's structure or ground state is in some doubt; see the notes after the results.", "structure": {"cell": {"a": 4.096, "c": 16.978}, "sites": [["Sb", "2c", 0, 0, 0.3291], ["Sb", "2d", "1/3", "2/3", 0.0988], ["Sb", "2d", "1/3", "2/3", 0.4234], ["S", "1a", 0, 0, 0], ["S", "2d", "1/3", "2/3", 0.8224]], "relaxed_in": "r²SCAN+rVV10", "starting_structure": "a calculated one from the Alexandria database"}, "values": {"band_gap_eV": 0.0, "band_gap_with_spin_orbit_eV": 0.08}, "ground_state": {"method": "r²SCAN+rVV10", "program": "dft", "energy_above_hull_meV_per_atom": 66, "band_gap_eV": 0.0, "band_gap_with_spin_orbit_eV": 0.0, "magnetic_order": "none"}, "notes_on_the_results": {"notes": ["The bands touch, cross or nearly do, so any gap is under 0.05 eV.", "The band edges aren't followed once the gap has closed, so how far the bands overlap or have crossed is unknown.", "The remaining notes are on the crystal's structure and ground state.", "The ground state's bands, in r²SCAN+rVV10, touch or overlap only slightly, and that functional can close a real gap."]}, "run_times": {"this_property": ["HSE06 single point with band energies (9 atoms, 98 k-points, bands at 8 k-points): 41 s on 16 vCPUs (Intel Xeon).", "HSE06+SOC single point with band energies, 4 runs (9 atoms, 98 k-points): from 2.2 min (bands at 2 k-points) to 4.2 min (bands at 11 k-points) on 32 vCPUs, summing to 13 min.", "Together these used 7.0 vCPU-hours."]}}